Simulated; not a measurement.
{"formula": "Gd4GeI6", "space_group": "C2/c", "property": "altermagnetism and spin splitting", "method": {"name": "r²SCAN+rVV10", "program": "The DFT code and BoltzTraP2 26.3.1", "known_error": "Its classing of a given order agreed with a second analysis for all 137 antiferromagnets in our tests, and r²SCAN overstated the largest splitting by 40% in the one metal that we set against photoemission (Yang et al., arXiv:2405.12575)."}, "notes": ["These values belong to the calculated collinear order, which may well not be the real one, and another order would have others.", "The remaining notes are on the crystal's structure and ground state.", "A non-collinear magnetic order, of which none was calculated, may be lower.", "Without a U, r²SCAN+rVV10 can turn an insulating oxide or halide with moments into a metal."], "caution": "Some of these results are doubtful; see the notes after them.", "structure": {"cell": {"a": 19.284, "b": 12.093, "c": 13.594, "beta": 97.62}, "sites": [["Gd", "8f", 0.0318, 0.112, 0.0909], ["Gd", "8f", 0.0362, 0.3546, 0.6047], ["Gd", "8f", 0.0959, 0.1228, 0.8147], ["Gd", "8f", 0.1684, 0.1248, 0.5466], ["Ge", "8f", 0.0353, 0.1231, 0.6088], ["I", "8f", 0.0378, 0.3776, 0.1091], ["I", "8f", 0.1094, 0.3825, 0.8222], ["I", "8f", 0.1106, 0.1395, 0.316], ["I", "8f", 0.1819, 0.1309, 0.0327], ["I", "8f", 0.182, 0.3807, 0.5348], ["I", "8f", 0.2472, 0.1222, 0.7532]], "relaxed_in": "r²SCAN+rVV10", "starting_structure": "a measured one from the Crystallography Open Database"}, "values": {"is_altermagnet": true, "largest_spin_moment_within_a_sphere_μB": 7.15, "wave_type": "d", "mean_splitting_in_the_top_1_eV_of_filled_states_eV": 0.003, "mean_splitting_in_the_bottom_1_eV_of_empty_states_eV": 0.003, "largest_splitting_in_those_filled_states_eV": 0.021, "largest_spin_polarisation_of_a_current_percent": null, "is_clearly_below_other_sorts_of_order": false, "best_other_order_less_best_altermagnet_meV_per_magnetic_atom": 1.4}, "ground_state": {"method": "r²SCAN+rVV10", "program": "dft", "energy_above_hull_meV_per_atom": 0, "magnetic_order": "antiferromagnetic"}, "notes_on_the_results": {"notes": ["In the calculated order, spins are parallel out to 3.92 Å, and opposed in half of the Gd1–Gd4 pairs at 3.99 Å and in none of the Gd2–Gd3 pairs at 4.04 Å. An element's sites are numbered as they come in the structure. The real crystal's pattern can be another.", "It is an altermagnet, of d-wave type. No translation or inversion takes one spin's atoms to the other's, but a glide reflection does. So the two spins' bands are split, with a sign that changes across two surfaces through Γ. Of the orders that were searched, the best that isn't an altermagnet lies within 4 meV per Gd of it, which is too close to rank. That compares the best order of each sort on the structure and k-points of the search's rougher runs, and so leaves out what each gains by relaxing. An order that alternates from cell to cell is no altermagnet. For each of the 5 distinct ways to double the cell, the one that is most like this order was also run, with no atom moved from this order's own relaxed structure. The lowest of those, which alternates across the (110) planes, lies within 4 meV per Gd of it, which is too close to rank. The energy that is given for the best other order counts the lowest of the doubled cells too.", "The splittings leave out spin–orbit coupling, and are between each band and the same band of the other spin at its k-point. A mean splitting is over a mesh of 251 k-points that is skewed to keep off the planes where symmetry allows no splitting. The largest splitting found in the top 1 eV of the filled states is 0.021 eV, between −0.52 and −0.50 eV from the Fermi level, at the zone-boundary point k = (0.5, 0.5, −0.5). Bands are paired in order of energy, which understates a splitting where they cross. By BoltzTraP2, at 300 K and with one relaxation time for both spins, a current is polarised by 4% at most, which is less than the k-mesh resolves. Here k is in the reciprocal axes of the conventional cell.", "The remaining notes are on the crystal's structure and ground state.", "In its magnetic order, a distortion shifts atoms by up to 0.04 Å, which is averaged out in the structure that is given.", "The ground state leaves out spin–orbit coupling, which would change its few states at the Fermi level.", "r²SCAN+rVV10 can choose the wrong magnetic order in a metal."]}, "run_times": {"this_property": ["r²SCAN+rVV10 single point with band energies (44 atoms, 72 k-points, bands at 125 k-points, spin-polarised): 35 min on 16 vCPUs (Intel Xeon).", "BoltzTraP2, band interpolation and Boltzmann transport for one spin (44 atoms, 12 bands, 74 irreducible k-points): 2 s on 16 vCPUs (AMD EPYC).", "r²SCAN+rVV10 single point, 6 runs (spin-polarised): from 4.2 min (44 atoms, 32 k-points) to 15 min (88 atoms, 16 k-points) on 16 vCPUs (Intel Xeon), summing to 58 min.", "Together these used 25 vCPU-hours."]}}